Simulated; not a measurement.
{"formula": "Co2(AsO4)(OH)", "space_group": "Pnnm", "property": "band gap", "method": {"name": "HSE06, without phonons or spin–orbit coupling", "program": "dft", "known_error": "In our tests on 44 magnetic insulators of 3d metals, HSE06 missed the measured gap, mostly an edge of absorption, by 0.7 eV on average, and was usually too wide."}, "notes": ["Excitations within a partly filled d shell can absorb light far below this gap.", "The remaining notes are on the crystal's structure and ground state.", "r²SCAN+U can choose the wrong magnetic order, or give one to a crystal that really has none."], "structure": {"cell": {"a": 8.323, "b": 8.546, "c": 6.097}, "sites": [["Co", "4e", 0, 0, 0.2461], ["Co", "4g", 0.1375, 0.3729, 0], ["H", "4g", 0.2162, 0.0883, 0], ["As", "4g", 0.2486, 0.7464, 0], ["O", "4g", 0.1025, 0.6091, 0], ["O", "4g", 0.1079, 0.1286, 0], ["O", "4g", 0.4238, 0.6454, 0], ["O", "8h", 0.2294, 0.8634, 0.2228]], "relaxed_in": "r²SCAN+U (U = 2.3 eV on Co)", "starting_structure": "a measured one from the Crystallography Open Database"}, "values": {"band_gap_eV": 3.52, "gap_type": "direct", "valence_top_at": "Γ", "conduction_bottom_at": "Γ", "least_direct_gap_eV": 3.52, "sizes_of_the_largest_moments_within_atomic_spheres_μB": {"Co": 2.63}}, "ground_state": {"method": "r²SCAN+U", "program": "dft", "energy_above_hull_meV_per_atom": 0, "band_gap_eV": 2.55, "magnetic_order": "antiferromagnetic"}, "run_times": {"this_property": ["HSE06 single point (36 atoms, 16 k-points, spin-polarised): 11 min on 16 vCPUs (AMD EPYC)."]}}